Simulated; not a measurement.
{"formula": "Mg2PdZn2", "space_group": "C2/c", "property": "electric field gradients and quadrupole couplings", "method": {"name": "r²SCAN", "program": "our DFT code", "known_error": "In our tests on 74 crystals, 83 quadrupole couplings of various elements lay typically 10% from the measured ones, and within 25% four times in five, though small ones can be far off."}, "notes": ["The gradients are for atoms at rest. Vzz is the tensor's principal value of largest size. A coupling is the size of eQVzz/h, for the isotope's tabulated quadrupole moment Q (Stone, IAEA, INDC(NDS)-0833, 2021).", "The gradient at Pd is what is left of large parts that cancel. In our repeats of gradients over 0.3 × 10²¹ V/m² that passed our other checks, our DFT code's and VASP's sizes differed by over a quarter at 3 of 36 sites of Pd and 12 of 55 of Pt."], "caution": "Some of these results are doubtful; see the notes after them.", "structure": {"cell": {"a": 9.208, "b": 5.307, "c": 7.187, "beta": 109.74}, "sites": [["Mg", "8f", 0.1707, 0.1196, 0.1392], ["Pd", "4e", 0, 0.7468, 0.25], ["Zn", "8f", 0.1116, 0.3564, 0.4683]], "relaxed_in": "r²SCAN", "starting_structure": "a calculated one from the Alexandria database"}, "values": {"sites": {"Mg": {"Vzz_1e21_V_per_m2": 0.72, "asymmetry": 0.61, "isotope": "25Mg", "quadrupole_coupling_size_MHz": 3.48, "highest_NQR_line_MHz": 0.981}, "Pd": {"Vzz_1e21_V_per_m2": -3.28, "asymmetry": 0.79, "isotope": "105Pd", "quadrupole_coupling_size_MHz": 52.3, "highest_NQR_line_MHz": 14.3}, "Zn": {"Vzz_1e21_V_per_m2": 5.7, "asymmetry": 0.38, "Vzz_axis": "at 87° to its shortest bond (to Pd)", "isotope": "67Zn", "quadrupole_coupling_size_MHz": 16.8, "highest_NQR_line_MHz": 4.91}}}, "ground_state": {"method": "r²SCAN", "program": "our DFT code", "energy_above_hull_meV_per_atom": 89, "magnetic_order": "none"}, "notes_on_the_results": {"notes": ["At Mg and Pd, a coarser mesh of k-points may change the gradient by up to a quarter, or by 0.04 × 10²¹ V/m² where it is small."]}, "run_times": {"this_property": ["Our DFT code, r²SCAN single point with electric field gradients, 2 runs (10 atoms): 12 s (1,152 k-points) and 33 s (2,560 k-points) on 16 vCPUs (AMD EPYC)."]}}